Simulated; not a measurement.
{"step": "CH2CNC* + O* → CHCNC* + OH*", "face": "Ru(10-15)", "about": "Part of a network of reactions for the thermal atomic layer deposition of Ru on itself. The slab was cut from the crystal at rev-vdW-DF2's lattice (a = 2.711, c = 4.276 Å), and is 7.2 Å thick, with its lowest 50% of atoms held. It has narrow (0001) terraces, between steps of both close-packed sorts. In rev-vdW-DF2's tests of this slab with Cl, CO and an adatom, a finer k-mesh than the energies' moved an energy of adsorption by up to 0.01 eV (0.6%), a wider cell (where the site was the same) by 0.01 eV (0.6%), and more held layers by 0.13 eV (7.0%), where the percentages are of those energies' mean size.", "method": "Plane-wave PAW DFT in our DFT code. rev-vdW-DF2 made the structures and vibrations, from starts that learned potentials proposed, and r²SCAN+rVV10, optB88-vdW and RPBE are single points on those structures. optB88-vdW is close kin to rev-vdW-DF2, so their agreement shows little, and RPBE has no dispersion, so it binds large fragments too weakly. A star marks what is adsorbed. Each fragment is alone in its cell on a clean face, where a film that grows is crowded and rough. Energies are electronic, with no zero-point energy unless they say so. The slab is Ru80, with its lowest 40 atoms held, in a cell of 1.35 nm² by 22.5 Å, with a dipole correction. Its k-mesh is 2×2 shifted for structures and 3×3 for energies, which are extrapolated from a Gaussian smearing of 0.2 eV. Each energy had a search for lower electronic states. rev-vdW-DF2's also tested for a magnet, and the other methods have spin only where it found one. Wavenumbers are with the slab held still, so by the reduced mass the stretch of a bond to one of its atoms is too low, by up to about half where that atom is much the lighter. Reactants and products are each at their lowest found, and apart, from runs that aren't among those timed here. Atoms count as bonded within 1.22 times the sum of their covalent radii plus 0.1 Å, and hollows of different stacking aren't told apart.", "search": "The learned potential PET-MAD began 18 scans and 40 guesses with the bonds half made, and refined the lowest, which it also tried at 24 other places. Another learned potential climbed from 32 copies of the lowest tops. DFT tried 3 of the lowest paths, and a lower one may exist. Moves between sites and conformers are taken to be faster than the step. One calculator jumped between all these structures, which is the likely cause of any warning on its trajectory's energy.", "known_errors": ["Against 15 barriers of small molecules on Ru, Rh, Ir and NiAl, derived from measurements (three are those of functionals that match molecular beams, one of them RPBE), the mean absolute error was 0.41 eV (46% of the mean size) in rev-vdW-DF2, 0.50 (55%) in r²SCAN+rVV10, 0.35 (39%) in optB88-vdW and 0.16 (18%) in RPBE. On average rev-vdW-DF2 put the 7 from the gas 0.56 eV (77%) too low, the 5 splittings on the surface 0.29 eV (31%) too low and the 3 recombinations 0.28 eV (22%) too high. In rev-vdW-DF2, 29 differences between them of over 0.2 eV (0.87 on average) were 58% off, and 86% had the right sign. So rev-vdW-DF2 missed our pass mark (0.2 eV and 25%, with differences under 50% off and 85% right in sign). RPBE met it. Trends between faces are barely tested. No measured case had a halogen, a precursor or a large ligand, or was on Mo or a silicide.", "A random 162 steps were searched again on PET-MAD alone, about three times as hard and from another seed. In rev-vdW-DF2 its top was over 0.1 eV lower (about 14% of a typical barrier) in 24, and that much higher in 11. Only 10 of the lower ones were converged saddles that lead to the products, and those were at most 0.5 eV lower.", "As a test of the program alone, VASP made r²SCAN+rVV10 single points on the same structures for 1099 steps of smaller fragments without spin. Its barriers differed from our DFT code's by a mean 0.004 eV (0.6% of their mean size), and by at most 0.03."], "outcome": "The top is a saddle that was converged on DFT's forces, with a negative curvature along its mode. DFT relaxations from its two sides gave the structures before and after it. Those could stop at 0.05 eV/Å, so either may be a shelf and no true minimum.", "top_above_the_reactants_eV": {"rev-vdW-DF2": 2.02, "r²SCAN+rVV10": 2.15, "optB88-vdW": 2.1, "RPBE": 2.19, "range": "0.17 eV, 8% of their mean size (0.13 eV without RPBE)"}, "reaction_energy_eV": {"rev-vdW-DF2": 0.29, "r²SCAN+rVV10": 0.27, "optB88-vdW": 0.42, "RPBE": 0.59, "range": "0.32 eV, 82% of their mean size (0.15 eV without RPBE)", "signs": "agree"}, "rates": {"about": "By transition-state theory, at kT/h over the highest in free energy of the top and the two sides, with no tunnelling, diffusion or count of equivalent paths. Where two fragments meet, a constant is per site, and is to be multiplied by both coverages. The adsorbate's atoms vibrate harmonically on a rigid slab, with imaginary modes and those under 50 cm⁻¹ raised to that, which understates the entropy of what is loosely bound.", "°C": [200, 300, 400], "forward": {"rev-vdW-DF2_zero_point_change_to_the_top_eV": -0.19, "rev-vdW-DF2_prefactor_over_the_top_at_300_°C_per_s": "8.0e+12", "log10_rate_constant_per_s": {"rev-vdW-DF2": [-6.7, -3.2, -0.7], "r²SCAN+rVV10": [-8.0, -4.3, -1.7], "optB88-vdW": [-7.5, -3.9, -1.3], "RPBE": [-8.5, -4.7, -2.0], "range": [1.8, 1.5, 1.3], "range_without_RPBE": [1.3, 1.1, 1.0]}}, "backward": {"rev-vdW-DF2_zero_point_change_to_the_top_eV": -0.16, "rev-vdW-DF2_prefactor_over_the_top_at_300_°C_per_s": "9.4e+12", "log10_rate_constant_per_s": {"rev-vdW-DF2": [-3.9, -0.9, 1.2], "r²SCAN+rVV10": [-5.4, -2.2, 0.1], "optB88-vdW": [-3.3, -0.4, 1.7], "RPBE": [-2.5, 0.3, 2.2], "range": [2.9, 2.5, 2.1], "range_without_RPBE": [2.1, 1.8, 1.6]}}}, "in_rev-vdW-DF2": {"apart": {"CH2CNC*": "C to 3 Ru; C to 2 Ru; C to 1 Ru", "O*": "O to 2 Ru", "CHCNC*": "C to 3 Ru (×2); N to 2 Ru; C to 2 Ru", "OH*": "O to 2 Ru"}, "along_the_path": {"before": {"eV_against_the_top_on_the_structures_mesh": -1.3, "parting_C4–H6_Å": 1.11, "forming_H6–O7_Å": 3.01, "bonded": "C to 3 Ru; C to 1 Ru (×2); O to 3 Ru"}, "top": {"eV_against_the_top_on_the_structures_mesh": 0.0, "parting_C4–H6_Å": 1.51, "forming_H6–O7_Å": 1.26, "bonded": "C to 3 Ru; C to 1 Ru; C to 2 Ru; H to 1 Ru; O to 3 Ru"}, "after": {"eV_against_the_top_on_the_structures_mesh": -0.82, "parting_C4–H6_Å": 3.17, "forming_H6–O7_Å": 0.97, "bonded": "C to 3 Ru; C to 1 Ru; C to 2 Ru; O to 3 Ru"}}, "at_the_top": {"bonds_to_the_slab_Å": {"C1–Ru(s)": [2.06, 2.07, 2.17], "C3–Ru(s)": [2.02], "C4–Ru(s)": [2.25, 2.26], "H6–Ru(s)": [1.94], "O7–Ru(s)": [2.1, 2.12, 2.13]}, "own_bonds_Å": {"C1–N2": 1.32, "N2–C3": 1.35, "C3–C4": 1.43, "C4–H5": 1.1}, "bader_charge_e": -1.61, "bader_charges_e": {"C1": 0.12, "N2": -1.15, "C3": 0.3, "C4": -0.4, "H5": 0.07, "H6": 0.39, "O7": -0.94}, "work_function_eV": {"clean": 4.87, "with_it": 5.01}, "d_band_centre_of_the_bonded_atoms_when_clean_eV": -1.43, "largest_move_of_a_slab_atom_Å": 0.14, "wavenumbers_cm-1": "1550i 156 229 255 269 301 344 383 416 426 445 481 588 702 906 990 1044 1213 1279 1382 2957", "structure_Å": "C1 0.00 0.00 0.61; N2 -1.04 0.15 1.42; C3 -2.21 0.61 0.94; C4 -3.50 0.92 1.47; H5 -3.81 0.70 2.50; H6 -3.52 2.43 1.45; O7 -3.64 3.60 0.99; Ru(s) -0.09 -0.04 -1.56; Ru(s) 1.30 1.51 0.05; Ru(s) 1.54 -1.25 0.07; Ru(s) -2.43 1.04 -1.02; Ru(s) -4.69 2.08 -0.06; Ru(s) -4.36 -0.47 -0.09; Ru(s) -2.69 3.76 -0.88; Ru(s) -4.96 4.86 -0.10"}}, "run_times": ["a search for a fragment's poses with the learned potential PET-MAD (86 atoms): 613 s on 16 vCPUs (Intel Xeon).", "a search for a step's saddles with the learned potential PET-MAD (87 atoms): 2,951 s on 16 vCPUs (Intel Xeon).", "rev-vdW-DF2 search for a saddle and its ends in our DFT code, with the learned potential PET-MAD choosing the steps, 2 runs (87 atoms): 517 to 979 s each on 16 vCPUs (AMD EPYC).", "rev-vdW-DF2 relaxation of a slab in our DFT code (80 atoms): 45 s on 16 vCPUs (AMD EPYC).", "rev-vdW-DF2 single point on a slab in our DFT code, with a search for lower electronic states, 3 runs (80 to 87 atoms): 29 to 554 s each on 16 vCPUs (AMD EPYC).", "r²SCAN+rVV10 single point on a slab in our DFT code, with a search for lower electronic states, 2 runs (80 to 87 atoms): 156 to 373 s each on 16 vCPUs (AMD EPYC, Intel Xeon).", "optB88-vdW single point on a slab in our DFT code, with a search for lower electronic states, 2 runs (80 to 87 atoms): 54 to 222 s each on 16 vCPUs (AMD EPYC, Intel Xeon).", "RPBE single point on a slab in our DFT code, with a search for lower electronic states, 2 runs (80 to 87 atoms): 37 to 107 s each on 16 vCPUs (AMD EPYC, Intel Xeon).", "searches for saddles and their ends with a learned potential, and not DFT (87 atoms): 26 s on one shared H100.", "rev-vdW-DF2 force constants of an adsorbate by finite differences in our DFT code, 2 runs (87 atoms): 525 to 637 s each on 16 vCPUs (AMD EPYC)."]}